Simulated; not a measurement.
{"fragment": "F", "formula": "F", "covered_by": "Al(CH3)*, 7 in the cell, or 6.9 a nm²", "face": "RhAl(110)", "about": "Part of a network of reactions for the thermal atomic layer deposition of RhAl on itself. The slab was cut from the crystal at rev-vdW-DF2's lattice (a = 2.990 Å), and is 6.4 Å thick, with its lowest 50% of atoms held and Al and Rh outermost. In rev-vdW-DF2 it had the lowest surface energy of 8 endings of 5 low-index faces that aren't polar, each in its smallest cell, at chemical potentials midway between those of the film's equilibria with its two neighbouring solids. In rev-vdW-DF2's tests of this slab with Cl, CO and an adatom, a finer k-mesh than the energies' moved an energy of adsorption by up to 0.04 eV (2.3%), a wider cell (where the site was the same) by 0.009 eV (0.5%), and more held layers by 0.06 eV (3.7%), where the percentages are of those energies' mean size.", "method": "Plane-wave PAW DFT in our DFT code. rev-vdW-DF2 made the structures and vibrations, from starts that learned potentials proposed, and r²SCAN+rVV10, optB88-vdW and RPBE are single points on those structures. optB88-vdW is close kin to rev-vdW-DF2, so their agreement shows little. RPBE has no dispersion, so it binds large fragments too weakly, to the slab and to each other. A star marks what is adsorbed. Energies are electronic, with no zero-point energy unless they say so. PET-MAD ran with D3 dispersion. The slab is Al32Rh32, with its lowest 32 atoms held, in a cell of 1.01 nm² by 25 Å, with a dipole correction. Its k-mesh is 2×2 shifted for structures and 3×3 for energies, which are extrapolated from a Gaussian smearing of 0.2 eV. Each energy had a search for lower electronic states. rev-vdW-DF2's also tested for a magnet, and the other methods have spin only where it found one. In a bond or a structure the slab's atoms are marked (s) and the layer's (l), and z is from the slab's highest atom under the layer alone. Atoms count as bonded within 1.22 times the sum of their covalent radii plus 0.1 Å, and hollows of different stacking aren't told apart. Wavenumbers are with the slab held still, so by the reduced mass the stretch of a bond to one of its atoms is too low, by up to about half where that atom is much the lighter. The layer is held still too, so the stretch of a heavy atom's bond to one of its light atoms can be several times too low. The layer's copies are spectators, and whatever the equation names is added to them. Every structure has that same count, which stay whole on the slab but are arranged anew, and its energy is taken against the layer alone, as its own search arranged it, which needn't be the lowest way. What is added can squeeze the spectators into the rest of a small cell, which can cost more than on a wide face at this coverage. Only a metal atom that is added, bare or in a complex, may bond to spectators, and not if one of its ligands is their like. Any other bond to one counts as another species, and so as another step. Whether such a layer would form, or last at a process's temperature, isn't tested here.", "the_layer_alone_in_rev-vdW-DF2": {"copies_by_their_bonds": {"Al to 2 Al and 2 Rh": 7}, "contacts_of_bonding_length_between_copies": {"Al–Al": 4}}, "known_errors": ["Against 9 binding energies of H, O and small molecules on Ru, Rh and Ir, derived from measurements, the mean absolute error was 0.33 eV (29% of the mean size) in rev-vdW-DF2, 0.49 (43%) in r²SCAN+rVV10, 0.33 (29%) in optB88-vdW and 0.29 (25%) in RPBE. In rev-vdW-DF2, all of them were too strong. RPBE's error is mostly that of NH₃ and two alkanes, which it binds too weakly or not at all. In rev-vdW-DF2, 7 differences between them of over 0.2 eV (0.61 on average) were 25% off, and 100% had the right sign. So rev-vdW-DF2 missed our pass mark (0.2 eV and 25%, with differences under 50% off and 85% right in sign). Trends between faces are barely tested. No measured case had a halogen, a precursor or a large ligand, or was on Mo or a compound.", "That check is of clean faces. Among spectators only two values were checked, water's binding among O on Ru and CO's barrier to burning among O on Rh (with 0.44 of a layer, against the measured 0.5), and the mean absolute error was 0.18 eV (20% of the mean size) in rev-vdW-DF2, 0.33 (37%) in r²SCAN+rVV10, 0.18 (21%) in optB88-vdW and 0.27 (30%) in RPBE. These are too few for a pass.", "A lower arrangement may exist. A fragment that is no step's reactant has seldom had such a start.", "Of 161 random states and tops on covered faces, a search twice as long from another seed found one lower by over 0.1 eV for 29 (18%), by 1.12 eV at most, and only a higher one for 25. It found one for 1 of the 2 that had none.", "In 14 random cases with no spin in the narrower cells, VASP's r²SCAN+rVV10 gave the saddles' heights over their two ends within 0.008 eV of this program's on average (1.0% of their mean size), and 0.04 eV at worst."], "search": "The learned potential PET-MAD relaxed 72 starts, and then 32 changes to the lowest. Some were set aside, as it bonded to a spectator (69 starts). Another learned potential relaxed the lowest again. DFT relaxed 4 of the proposed structures.", "reaction": "F(g) → F*", "its_energy_eV": {"covered": {"rev-vdW-DF2": -4.58, "r²SCAN+rVV10": -4.27, "optB88-vdW": -4.67, "RPBE": -4.05, "range": "0.62 eV, 14% of their mean size (0.40 eV without RPBE)", "signs": "agree"}, "clean": {"rev-vdW-DF2": -4.72, "r²SCAN+rVV10": -4.56, "optB88-vdW": -4.76, "RPBE": -4.29}}, "rise_from_the_clean_face_eV": {"rev-vdW-DF2": 0.14, "r²SCAN+rVV10": 0.29, "optB88-vdW": 0.09, "RPBE": 0.25, "range": "0.20 eV, 104% of their mean size (0.20 eV without RPBE)", "signs": "agree"}, "in_rev-vdW-DF2": {"bonded": "F to 1 Al", "bonded_on_the_clean_face": "F to 1 Al", "bonds_to_the_slab_Å": {"F1–Al(s)": [1.72]}, "bader_charge_e": -0.92, "work_function_eV": {"the_layer_alone": 3.89, "with_it": 4.3}, "to_the_nearest_spectators_Å": ["F1–Al(l) 3.47", "F1–Al(l) 3.52", "F1–Al(l) 3.57"], "structure_Å": "F1 0.00 0.00 2.37; Al(s) -0.01 0.03 0.65; Al(l) 0.02 -3.43 1.84; Al(l) -0.15 3.47 1.83; Al(l) -3.46 -0.76 1.90"}, "notes_on_the_results": {"doubts": ["F*, with the layer, moves an atom of the slab by about 0.78 Å, so it doesn't simply lie on the face as that was cut."]}, "run_times": ["a search for a fragment's layers with the learned potential PET-MAD (124 atoms): 4,062 s on 16 vCPUs (AMD EPYC).", "anneals by molecular dynamics, and relaxations with a learned potential, and not DFT (99 atoms): 92 s on one shared H100.", "relaxations with a learned potential, and not DFT, 2 runs (99 to 100 atoms): 1 to 2 s each on one shared H100.", "rev-vdW-DF2 relaxation of a slab in our DFT code, 9 runs (99 to 100 atoms): 80 to 406 s each on 16 vCPUs (AMD EPYC, Intel Xeon).", "rev-vdW-DF2 single point on a slab in our DFT code, with a search for lower electronic states, 3 runs (99 to 100 atoms): 33 to 307 s each on 16 vCPUs (AMD EPYC, Intel Xeon).", "a search for a fragment's poses with the learned potential PET-MAD (65 atoms): 43 s on 16 vCPUs (AMD EPYC).", "a search for a fragment's poses among spectators with the learned potential PET-MAD (100 atoms): 642 s on 16 vCPUs (Intel Xeon).", "r²SCAN+rVV10 single point on a slab in our DFT code, with a search for lower electronic states, 2 runs (99 to 100 atoms): 141 to 147 s each on 16 vCPUs (Intel Xeon).", "optB88-vdW single point on a slab in our DFT code, with a search for lower electronic states, 2 runs (99 to 100 atoms): 44 to 57 s each on 16 vCPUs (AMD EPYC).", "RPBE single point on a slab in our DFT code, with a search for lower electronic states, 2 runs (99 to 100 atoms): 31 to 39 s each on 16 vCPUs (AMD EPYC).", "rev-vdW-DF2 force constants of an adsorbate by finite differences in our DFT code (100 atoms): 161 s on 16 vCPUs (Intel Xeon)."]}